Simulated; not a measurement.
{"formula": "BiZr2O2", "space_group": "I4/mmm", "property": "Bader charges", "method": {"name": "r²SCAN, with Bader's analysis of the density", "program": "our DFT code", "known_error": "In our tests on over 100 crystals, our DFT code's and VASP's mean charges of an element differed by 0.01 e in the median, and by about 0.3 e at most, in perchlorates, where our DFT code's match a calculation with all the electrons."}, "notes": ["A Bader charge is not an oxidation state: in a salt it's usually smaller, and in an alloy it also counts how the atoms share the space.", "Our own script averages the atoms' charges, and gives any maximum of the density on a bond between two like atoms of a non-metal or metalloid to those atoms.", "Electrons between the atoms, as in an electride, count as an atom's unless the density has a maximum there.", "The values leave out spin–orbit coupling."], "values": {"mean_charges_e": {"Bi": -1.28, "Zr": 2.02, "O": -1.38}, "mean_basin_volumes_Å3": {"Bi": 32.3, "Zr": 13.2, "O": 11.3}}, "structure": {"cell": {"a": 3.762, "c": 11.509}, "sites": [["Bi", "2a", 0, 0, 0], ["Zr", "4e", 0, 0, 0.3476], ["O", "4d", 0, 0.5, 0.25]], "relaxed_in": "r²SCAN", "starting_structure": "a calculated one from the Alexandria database"}, "ground_state": {"method": "r²SCAN", "program": "our DFT code", "energy_above_hull_meV_per_atom": 67, "magnetic_order": "none"}, "run_times": {"this_property": ["Our DFT code, r²SCAN single point with Bader charges (5 atoms, 1,125 k-points): 18 s on 4 vCPUs (Intel Xeon)."]}}